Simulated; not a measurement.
{"formula": "C8H14Br2N2O2", "space_group": "P2_1/c", "property": "spin–orbit splittings at the band edges", "method": {"name": "r²SCAN with spin–orbit coupling", "program": "dft", "known_error": "In our tests on 11 semiconductors with no atom heavier than tellurium, r²SCAN's split-off energies were typically 5% under the measured ones (in Carrier and Wei, arXiv:cond-mat/0403409), while its gaps are usually too narrow, and its spin splittings have had only one test against measurement (Sakano et al., arXiv:1205.3005)."}, "notes": ["The bands, and so the gap, were made self-consistent with spin–orbit coupling, with no atom moved.", "The crystal has an inversion, which with time reversal keeps every level twofold, so no band's spins are split.", "Coordinates of k are in the reciprocal axes of the conventional cell.", "The remaining notes are on the crystal's structure and ground state.", "In a crystal of molecules, the gap in r²SCAN+rVV10 was typically 35 to 45% narrower than by G₀W₀ in our tests."], "structure": {"cell": {"a": 8.597, "b": 7.414, "c": 9.094, "beta": 107.98}, "sites": [["C", "4e", 0.0103, 0.0669, 0.0659], ["C", "4e", 0.0259, 0.761, 0.4898], ["C", "4e", 0.3168, 0.6834, 0.037], ["C", "4e", 0.4798, 0.656, 0.1588], ["H", "4e", 0.0077, 0.6484, 0.8913], ["H", "4e", 0.0571, 0.197, 0.4465], ["H", "4e", 0.0709, 0.5298, 0.3665], ["H", "4e", 0.1351, 0.0618, 0.1456], ["H", "4e", 0.2174, 0.7585, 0.7068], ["H", "4e", 0.4784, 0.6868, 0.2752], ["H", "4e", 0.475, 0.0201, 0.3491], ["O", "4e", 0.3014, 0.668, 0.8976], ["N", "4e", 0.1922, 0.7158, 0.0915], ["Br", "4e", 0.3549, 0.1864, 0.8822]], "relaxed_in": "r²SCAN+rVV10", "starting_structure": "a measured one from the Crystallography Open Database"}, "values": {"r²SCAN_gap_without_the_coupling_eV": 4.43, "r²SCAN_gap_with_the_coupling_eV": 4.43, "valence_top_at": "zone-boundary point k = (0.5, 0, 0)", "conduction_bottom_at": "near k = (0.5, 0.33, 0)", "valence_spin_splitting_meV": 0, "valence_spin_splitting_coefficient_α_eV_Å": 0, "conduction_spin_splitting_meV": 0, "conduction_spin_splitting_coefficient_α_eV_Å": 0}, "ground_state": {"method": "r²SCAN+rVV10", "program": "dft", "energy_above_hull_meV_per_atom": 213, "magnetic_order": "none"}, "notes_on_the_results": {"notes": ["Without the coupling, neither edge is a threefold level that lies clear of the other bands, so no split-off energy is given.", "The remaining notes are on the crystal's structure and ground state.", "Its volume ends 7% smaller than in the measured structure from which it began. The calculation leaves out thermal and zero-point expansion."]}, "run_times": {"this_property": ["r²SCAN single point, 2 runs (56 atoms): 8 s (3×3×3 k-mesh) and 15 s (72 k-points) on 16 vCPUs.", "r²SCAN single point with band energies, 3 runs (56 atoms, 3×3×3 k-mesh): from 15 s (bands at 53 k-points) to 26 s (bands at 55 k-points) on 16 vCPUs, summing to 62 s.", "r²SCAN+SOC single point with band energies (56 atoms, 3×3×3 k-mesh, with a search for the band edges over many further k-points): 21 s on 16 vCPUs (AMD EPYC).", "Together these used 28 vCPU-minutes."]}}